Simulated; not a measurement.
{"formula": "CuAu2Zn8", "space_group": "C2/m", "property": "Bader charges", "method": {"name": "r²SCAN, with Bader's analysis of the density", "program": "our DFT code", "known_error": "In our tests on over 100 crystals, our DFT code's and VASP's mean charges of an element differed by 0.01 e in the median, and by about 0.3 e at most, in perchlorates, where our DFT code's match a calculation with all the electrons."}, "notes": ["Sites are numbered by element in the order of the structure's list, and are given only where an element's atoms differ by 0.05 e or more.", "A Bader charge is not an oxidation state: in a salt it's usually smaller, and in an alloy it also counts how the atoms share the space.", "Our own script averages the atoms' charges, and gives any maximum of the density on a bond between two like atoms of a non-metal or metalloid to those atoms.", "Electrons between the atoms, as in an electride, count as an atom's unless the density has a maximum there.", "The values leave out spin–orbit coupling."], "caution": "The crystal's structure or ground state is in some doubt; see the notes after the results.", "values": {"mean_charges_e": {"Cu": -0.29, "Au": -0.91, "Zn": 0.26}, "charges_of_unlike_sites_e": {"Zn1": 0.24, "Zn2": 0.24, "Zn3": 0.32, "Zn4": 0.25}, "mean_basin_volumes_Å3": {"Cu": 14.4, "Au": 21.7, "Zn": 13.6}}, "structure": {"cell": {"a": 17.079, "b": 4.348, "c": 4.633, "beta": 104.86}, "sites": [["Cu", "2a", 0, 0, 0], ["Au", "4i", 0.3327, 0, 0.241], ["Zn", "4i", 0.0757, 0, 0.5385], ["Zn", "4i", 0.1572, 0, 0.095], ["Zn", "4i", 0.2513, 0, 0.6658], ["Zn", "4i", 0.4265, 0, 0.8313]], "relaxed_in": "r²SCAN", "starting_structure": "a calculated one from the Alexandria database"}, "ground_state": {"method": "r²SCAN", "program": "our DFT code", "energy_above_hull_meV_per_atom": 51, "magnetic_order": "none"}, "notes_on_the_results": {"notes": ["The remaining notes are on the crystal's structure and ground state.", "The crystal's relaxation moved far from the starting structure."]}, "run_times": {"this_property": ["Our DFT code, r²SCAN single point with Bader charges (11 atoms, 576 k-points): 18 s on 16 vCPUs (AMD EPYC)."]}}